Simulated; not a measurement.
{"formula": "Ti3MnIr2", "space_group": "P4/mmm", "property": "Bader charges", "method": {"name": "r²SCAN, with Bader's analysis of the density", "program": "our DFT code", "known_error": "In our tests on over 100 crystals, our DFT code's and VASP's mean charges of an element differed by 0.01 e in the median, and by about 0.3 e at most, in perchlorates, where our DFT code's match a calculation with all the electrons."}, "notes": ["Sites are numbered by element in the order of the structure's list, and are given only where an element's atoms differ by 0.05 e or more.", "A Bader charge is not an oxidation state: in a salt it's usually smaller, and in an alloy it also counts how the atoms share the space.", "Our own script averages the atoms' charges, and gives any maximum of the density on a bond between two like atoms of a non-metal or metalloid to those atoms.", "Electrons between the atoms, as in an electride, count as an atom's unless the density has a maximum there.", "The values leave out spin–orbit coupling."], "structure": {"cell": {"a": 3.049, "c": 9.163}, "sites": [["Ti", "1a", 0, 0, 0], ["Ti", "2g", 0, 0, 0.347], ["Mn", "1d", 0.5, 0.5, 0.5], ["Ir", "2h", 0.5, 0.5, 0.1695]], "relaxed_in": "r²SCAN", "starting_structure": "a calculated one from the Alexandria database"}, "values": {"mean_charges_e": {"Ti": 1.42, "Mn": -1.02, "Ir": -1.62}, "charges_of_unlike_sites_e": {"Ti1": 1.56, "Ti2": 1.35}, "mean_basin_volumes_Å3": {"Ti": 9.1, "Mn": 15.8, "Ir": 21.0}}, "ground_state": {"method": "r²SCAN", "program": "our DFT code", "energy_above_hull_meV_per_atom": 48, "magnetic_order": "none"}, "run_times": {"this_property": ["Our DFT code, r²SCAN single point with Bader charges (6 atoms, 1,014 k-points): 18 s on 4 vCPUs (AMD EPYC)."]}}